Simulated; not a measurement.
{"formula": "La3Ir0.125Ta0.875O7", "space_group": "Cmcm", "property": "random alloy", "of": {"alloy": "La3Ir1-xTaxO7", "x": 0.875}, "method": {"name": "r²SCAN on a special quasirandom cell of 88 atoms, at 0 K and without the entropy of mixing; the gap is HSE06's without spin–orbit coupling, from that cell's highest filled level to its lowest empty one", "program": "The DFT code, and icet 4.0 for the arrangement", "known_error": "In our one test on a magnet of a 4d or 5d metal HSE06's gap was about 2 eV wider than the measured one, and in 44 magnetic insulators of 3d metals it missed by 0.7 eV on average."}, "notes": ["The gap is that of one small arrangement, whose outermost levels may lie on a few atoms, so it can differ in a larger cell.", "In our tests two codes' mixing energies differed by up to 1.3 meV per atom, which here would be 0.13 eV in the interaction parameter.", "Without a U, r²SCAN's gap in a compound with moments on an open d shell can be several times too narrow, or missing.", "HSE06 can hold up the moments of an open d shell, and open a false gap in a compound that is really a metal, or make a real gap far too wide.", "r²SCAN can choose the wrong magnetic order for an end member, or give one to a crystal that really has none.", "Spin–orbit coupling is left out, though it is strong on Ir, and can change or remove the moments, and with them the order and any gap.", "The cell holds a single Ir atom, so it shows an isolated impurity and no clusters.", "The distances are means over each shared site's 6 nearest atoms in the structure that is given, and leave out any bond that the cell has formed since.", "The formation energy is relative to double hcp La, fcc Ir, bcc Ta and O₂ molecules."], "caution": "Some of these results are doubtful; see the notes after them.", "values": {"band_gap_eV": 1.85, "mixing_energy_meV_per_atom": 0.6, "interaction_parameter_eV_per_shared_site": 0.064, "formation_energy_eV_per_atom": -3.547, "net_spin_moment_μB_per_atom": null, "mean_sizes_of_spin_moments_in_atomic_spheres_μB": {"Ir": 0.81}, "density_g_per_cm3": 7.16, "volume_Å3_per_atom": 15.0, "volume_above_vegards_law_percent": 0.4, "mean_lengths_of_the_given_structures_bonds_Å": {"Ir–O": 1.98, "Ta–O": 2.0}}, "structure": {"cell": {"a": 11.187, "b": 7.604, "c": 7.756}, "sites": [["La", "4a", 0, 0, 0], ["La", "8g", 0.2262, 0.2999, 0.25], [{"Ir": 0.125, "Ta": 0.875}, "4b", 0, 0.5, 0], ["O", "4c", 0, 0.4349, 0.25], ["O", "8g", 0.1306, 0.0253, 0.25], ["O", "16h", 0.1246, 0.317, 0.5345]], "relaxed_in": "r²SCAN", "starting_structure": "one between the relaxed La3IrO7 and La3TaO7, both begun in the structure of La3IrO7, which is a calculated one from the Materials Project"}, "ground_state": {"method": "r²SCAN", "program": "dft", "energy_above_hull_meV_per_atom": 1}, "notes_on_the_results": {"notes": ["The cell didn't keep the structure that is given, since the atoms of one kind of site moved 0.14 Å together, so its values are those of a distorted form.", "By a learned potential, La3IrO7 would distort in this structure and gain 2 meV per atom. Its energy and volume leave that out, while the alloy's cell was free to distort, so the mixing energy may be too low, and the departure from Vegard's law may be the distortion's.", "By a learned potential, La3TaO7 would distort in this structure and gain 2 meV per atom. Its energy and volume leave that out, while the alloy's cell was free to distort, so the mixing energy may be too low, and the departure from Vegard's law may be the distortion's.", "The cell's spins were started in the antiferromagnetic order that was found for La3IrO7. No other start was tried, so a lower state may exist, and a real alloy's spins may be disordered. The mixing energy is taken from each end member's own lowest state, which for La3TaO7 has no moments.", "The cell's net moment of 0.02 μB per atom doesn't count as a value, since it depends on how this one arrangement shares the atoms between the two directions of spin.", "The structure is the supercell's average, in La3IrO7's symmetry, and the atoms lie up to 0.23 Å from its sites. A learned potential took the relaxation's first steps, and DFT finished it."]}, "run_times": {"this_property": ["r²SCAN single point, 2 runs (22 atoms): 17 s (96 k-points, light settings) and 27 s (36 k-points, spin-polarised) on 4 vCPUs (AMD EPYC).", "r²SCAN single point, 16 runs (spin-polarised): from 9 s (22 atoms, 96 k-points, light settings) to 61 s (44 atoms, 160 k-points) on 16 vCPUs (AMD EPYC), summing to 6.2 min.", "r²SCAN relaxation, 2 runs (spin-polarised): 24 s (44 atoms, 36 k-points, 4 steps) and 33 s (22 atoms, 128 k-points, 8 steps) on 16 vCPUs (AMD EPYC).", "r²SCAN single point with band energies, 3 runs (44 atoms, 160 k-points, spin-polarised): from 72 s (bands at 17 k-points) to 2.2 min (bands at 65 k-points) on 16 vCPUs, summing to 5.0 min.", "r²SCAN single point with band energies (44 atoms, 24 k-points, bands at 12 k-points, spin-polarised): 88 s on 4 vCPUs (Intel Xeon Platinum 8488C).", "r²SCAN+SOC single point with band energies (44 atoms, 24 k-points, bands at 12 k-points): 11 min on 16 vCPUs (AMD EPYC).", "The learned potential PET-MAD, first guess at the structure, which DFT may not use (22 atoms): 14 s on 4 vCPUs (Intel Xeon).", "r²SCAN single point, 3 runs (22 atoms): from 24 s (36 k-points, spin-polarised) to 25 s (128 k-points) on 4 vCPUs (Intel Xeon), summing to 74 s.", "r²SCAN single point (88 atoms, 45 k-points, spin-polarised): 9.7 min on 16 vCPUs (Intel Xeon).", "r²SCAN relaxation, 2 runs: 12 s (22 atoms, 36 k-points, 5 steps) and 6.2 min (88 atoms, 18 k-points, spin-polarised, 7 steps) on 16 vCPUs (Intel Xeon).", "r²SCAN relaxation (22 atoms, 16 k-points, 5 steps): 16 s on 4 vCPUs (Intel Xeon).", "r²SCAN single point with band energies, 4 runs: from 13 s (22 atoms, 36 k-points, bands at 32 k-points) to 9.2 min (88 atoms, 45 k-points, bands at 86 k-points, spin-polarised) on 16 vCPUs, summing to 15 min.", "The learned potential PET-OMat, relaxations of the shaken end members, with the choice of their supercell (88 atoms): 1.9 min on 4 vCPUs (AMD EPYC).", "icet and the learned potential PET-OMat, search for a special quasirandom structure, and its relaxation to start DFT from (88 atoms): 1.7 min on 4 vCPUs (AMD EPYC).", "r²SCAN relaxation, unconverged (88 atoms, 18 k-points, spin-polarised, 6 steps): 8.6 min on 16 vCPUs (Intel Xeon).", "HSE06 single point with band energies (88 atoms, 6 k-points, bands at 1 k-point, spin-polarised): 4.9 min on 32 vCPUs (Intel Xeon).", "Together these used 20 vCPU-hours.", "Of these, the runs added for a random alloy's supercell (methods run: r²SCAN, a learned potential, HSE06) used 17 vCPU-hours.", "A calculation may also rest on runs that weren't added for it.", "Its runs, timed or not, include those on its pure end members."]}}